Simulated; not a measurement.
{"formula": "BiO2", "space_group": "I4_1/amd", "property": "lattice thermal conductivity", "of": {"temperature_K": 300}, "method": {"name": "harmonic phonons by finite displacements in r²SCAN", "program": "Our DFT code for the forces and phonopy 4.13 for the interpolation, with our own scripts for the force constants and sums", "known_error": "In our tests of r²SCAN, 11 of 136 crystals with a measured structure had an imaginary mode, and in 7 crystals whose lowest mode was at 20i to 73i cm⁻¹, VASP's lay within 9 cm⁻¹ of it."}, "notes": ["The electrons are smeared by 0.15 eV, which weakens any anomaly that comes from the Fermi surface.", "In a metal an imaginary mode can depend on the functional: in our test on a compound without moments, one of about 70i cm⁻¹ in r²SCAN was a real 75 in PBEsol.", "The k-points can move a metal's low modes far: in our tests a denser mesh raised one by half in one metal, and made a large imaginary one real in another.", "The vibrations are calculated without spin–orbit coupling, which can shift them with such heavy atoms."], "caution": "Some of these results are doubtful; see the notes after them.", "structure": {"origin_choice": 2, "cell": {"a": 4.241, "c": 11.665}, "sites": [["Bi", "4a", 0, 0.75, 0.125], ["O", "8e", 0, 0.25, 0.0699]], "relaxed_in": "r²SCAN", "starting_structure": "a calculated one from the Alexandria database"}, "values": {"conductivity_W_per_m_K": null}, "ground_state": {"method": "r²SCAN", "program": "our DFT code", "energy_above_hull_meV_per_atom": 124, "magnetic_order": "none"}, "notes_on_the_results": {"notes": ["No conductivity was calculated, since the Boltzmann equation needs every phonon to be real.", "The imaginary modes weren't calculated again with more k-points, although too few can make one where the bands are steep.", "There are imaginary modes at 2 of the 4 wavevectors that were calculated. The lowest calculated mode is 157i cm⁻¹ at Γ. It has 100% of its kinetic energy on O, and moves the atoms mostly along c. O moves furthest. So the crystal, as calculated, would distort at 0 K, unless zero-point motion prevents it. Heat can make such a structure stable, which harmonic phonons can't show.", "The remaining notes are on the crystal's structure and ground state.", "The crystal lies 124 meV per atom above another structure of this formula, a measured one (COD 9009765) in space group C2/c.", "By the formula's charges, its Bi has a partly filled s shell, so in the real crystal those ions may split into two valences and open a gap. In our tests BaBiO₃, SrBiO₃ and BiO₂ were metals with one Bi site, but had gaps in lower forms with two."]}, "run_times": {"this_property": ["Our DFT code, r²SCAN single point (6 atoms, 1,152 k-points): 12 s on 4 vCPUs (AMD EPYC).", "Our DFT code, r²SCAN single point, 15 runs: from 16 s (6 atoms, 1,152 k-points) to 36 s (12 atoms, 576 k-points) on 16 vCPUs (AMD EPYC), summing to 6.6 min.", "phonopy, phonon spectrum and thermal properties from given force constants (6 atoms): 2 s on 4 vCPUs (AMD EPYC).", "phonopy, phonon density of states from given force constants (6 atoms): 2 s on 4 vCPUs (AMD EPYC).", "Together these used 1.8 vCPU-hours."]}}